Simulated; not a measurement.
{"formula": "Mg(ClO4)2", "space_group": "P2_1/c", "property": "relaxed structure and formation energy", "method": {"name": "r²SCAN", "program": "dft", "known_error": "On oxides and halides in our tests, it missed measured formation enthalpies by 0.07 eV per atom and volumes by 1% on average. Its competing phases and elements may have used any of our builds. Put on one zero, their energies agreed within 0.13 meV per atom in nine of ten, but about one magnetic run in fifty ended in another state."}, "notes": ["A learned potential took the relaxation's first steps, and DFT finished it. No distortion of lower symmetry was looked for, except any that an order of spins or orbitals brings, so the crystal may be unstable against one.", "The hull is built from a list of measured and predicted phases of these elements, in the same method. Most of those were relaxed by a learned potential and then loosely by DFT, which in a few left the potential's cell as it was.", "A label such as O1 counts that element's sites, in the structure's order.", "The formation energy is relative to hcp Mg, Cl₂ molecules and O₂ molecules.", "Our list of phases has no other structure of this formula, so none was compared.", "The gap in r²SCAN is typically 20 to 30% too narrow, by our tests."], "values": {"formation_energy_eV_per_atom": -0.528, "energy_above_hull_meV_per_atom": 83, "cohesive_energy_eV_per_atom": 2.99, "band_gap_eV": 6.55, "gap_is_direct": false, "least_direct_gap_eV": 6.58, "density_g_per_cm3": 2.62, "volume_Å3_per_atom": 12.86, "magnetic_order": "none", "dimensions_of_bonding": 3, "is_polar": false, "nearest_neighbours_Å": {"Cl–O": 1.41, "Mg–O": 2.07}, "neighbours": {"Mg": "6 O (2 at 2.07 and 4 at 2.08 Å) [MgO₆ octahedron]", "Cl": "4 O (1 at 1.41, 2 at 1.45 and 1 at 1.46 Å)", "O1": "1 Cl at 1.45 Å and 1 Mg at 2.08 Å", "O2": "1 Cl at 1.45 Å and 1 Mg at 2.07 Å", "O3": "1 Cl at 1.41 Å", "O4": "1 Cl at 1.46 Å and 1 Mg at 2.08 Å"}, "lowest_mixture_of_other_formulas": [{"formula": "O2", "space_group": "C2/m", "share_of_atoms": 0.727, "formation_energy_eV_per_atom": -0.028, "structure_is_from": "the Materials Project"}, {"formula": "MgCl2", "space_group": "R-3m", "share_of_atoms": 0.273, "formation_energy_eV_per_atom": -2.164, "structure_is_from": "the Materials Project"}], "energy_above_that_mixture_meV_per_atom": 83}, "measured": ["Measured at 296 K: a = 4.857 Å, b = 8.417 Å, c = 7.873 Å and β = 118.77° (Lim et al., Acta Crystallographica C, 2011; COD 2018117). The relaxed volume is 0.3% larger. In the measured cell, the relaxed fractional coordinates put every atom within 0.11 Å of its measured place.", "Measured: density 2.6 g/cm³ (given as specific gravity).", "Measured: density 2.6 g/cm³ (anhydrous).", "Measured: density 2.6 g/cm³ (298 K).", "Measured: formation enthalpy -588.3 kJ/mol (298 K).", "Measured: formation enthalpy -590.5 kJ/mol (298 K).", "Measured: formation enthalpy -135.97 kcal/mol (298 K).", "Measured: volume 12.82 Å³/atom (296 K, diffraction)."], "structure": {"cell": {"a": 4.874, "b": 8.482, "c": 7.865, "beta": 119.54}, "sites": [["Mg", "2a", 0, 0, 0], ["Cl", "4e", 0.308, 0.1705, 0.7491], ["O", "4e", 0.0621, 0.1199, 0.7906], ["O", "4e", 0.2765, 0.1606, 0.2158], ["O", "4e", 0.2882, 0.09, 0.5865], ["O", "4e", 0.388, 0.6441, 0.5749]], "relaxed_in": "r²SCAN", "before_relaxation": {"source": "a measured one from the Crystallography Open Database", "space_group": "P2_1/c", "cell": {"a": 4.857, "b": 8.417, "c": 7.873, "beta": 118.77}, "sites": [["Mg", "2a", 0, 0, 0], ["Cl", "4e", 0.3101, 0.167, 0.7442], ["O", "4e", 0.064, 0.1147, 0.7817], ["O", "4e", 0.2717, 0.1649, 0.2119], ["O", "4e", 0.3005, 0.0797, 0.5882], ["O", "4e", 0.3857, 0.6507, 0.5808]]}}, "notes_on_the_results": {"notes": ["Through its 6 O, Mg shares corners with 6 Cl. Through its 4 O, Cl shares corners with 3 Mg.", "The relaxed crystal is itself among the listed phases, one from the Materials Project, and the Materials Project or the COD lists a sample in its space group.", "No moments survive from a start with parallel spins.", "The band gap is indirect, from the zone-boundary point k = (0.5, 0, 0) to Γ. The least direct gap lies at Γ. Here k is in the reciprocal axes of the conventional cell."]}, "run_times": {"relaxation_and_ground_state": ["r²SCAN single point (22 atoms, 36 k-points, spin-polarised): 19 s on 4 vCPUs (AMD EPYC).", "r²SCAN single point (22 atoms, 144 k-points): 8 s on 16 vCPUs (AMD EPYC).", "r²SCAN relaxation (22 atoms, 36 k-points, 6 steps): 8 s on 16 vCPUs (AMD EPYC).", "r²SCAN single point with band energies (22 atoms, 36 k-points, bands at 86 k-points): 11 s on 16 vCPUs (AMD EPYC).", "r²SCAN single point with band energies (22 atoms, 36 k-points, bands at 20 k-points): 18 s on 4 vCPUs (AMD EPYC).", "Together these used 9.7 vCPU-minutes."]}}